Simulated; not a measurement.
{"formula": "Sr2Pd4AgBi3", "space_group": "P-4m2", "property": "electric field gradients and quadrupole couplings", "method": {"name": "r²SCAN+rVV10", "program": "our DFT code", "known_error": "In our tests on 74 crystals, 83 quadrupole couplings of various elements lay typically 10% from the measured ones, and within 25% four times in five, though small ones can be far off."}, "notes": ["The gradients are for atoms at rest. Vzz is the tensor's principal value of largest size. A coupling is the size of eQVzz/h, for the isotope's tabulated quadrupole moment Q (Stone, IAEA, INDC(NDS)-0833, 2021, and for Bi arXiv:2503.19488). A site's number counts its element's sites in the structure's order. The gradients are calculated with harder PAW data than usual, which can change the gradients at elements other than Bi by about a tenth.", "Spin–orbit coupling is left out, which can move the gradients at and beside Bi. In our tests it moved some heavy elements' by next to nothing, and Bi's in Bi₂Se₃ by over half."], "caution": "Some of these results are doubtful; see the notes after them.", "structure": {"cell": {"a": 4.748, "c": 10.654}, "sites": [["Sr", "2g", 0, 0.5, 0.2486], ["Pd", "1a", 0, 0, 0], ["Pd", "1b", 0.5, 0.5, 0], ["Pd", "2g", 0, 0.5, 0.6216], ["Ag", "1c", 0.5, 0.5, 0.5], ["Bi", "1d", 0, 0, 0.5], ["Bi", "2g", 0, 0.5, 0.8714]], "relaxed_in": "r²SCAN+rVV10", "starting_structure": "a calculated one from the Alexandria database"}, "values": {"sites": {"Sr": {"Vzz_1e21_V_per_m2": -0.38, "asymmetry": 0.19, "isotope": "87Sr", "quadrupole_coupling_size_MHz": 2.79, "highest_NQR_line_MHz": 0.463}, "Pd1": {"Vzz_1e21_V_per_m2": 2.28, "asymmetry": 0.0, "isotope": "105Pd", "quadrupole_coupling_size_MHz": 36.4, "highest_NQR_line_MHz": 10.9}, "Pd2": {"Vzz_1e21_V_per_m2": 2.49, "asymmetry": 0.0, "isotope": "105Pd", "quadrupole_coupling_size_MHz": 39.7, "highest_NQR_line_MHz": 11.9}, "Pd3": {"Vzz_1e21_V_per_m2": 3.77, "asymmetry": 0.37, "isotope": "105Pd", "quadrupole_coupling_size_MHz": 60.1, "highest_NQR_line_MHz": 17.6}, "Ag": {"Vzz_1e21_V_per_m2": 5.75, "asymmetry": 0.0}, "Bi1": {"Vzz_1e21_V_per_m2": -11.9, "asymmetry": 0.0, "Vzz_axis": "along c", "isotope": "209Bi", "quadrupole_coupling_size_MHz": 121, "highest_NQR_line_MHz": 20.2}, "Bi2": {"Vzz_1e21_V_per_m2": 3.83, "asymmetry": 0.03, "Vzz_axis": "along c (towards a neighbouring Pd)", "isotope": "209Bi", "quadrupole_coupling_size_MHz": 39.1, "highest_NQR_line_MHz": 6.52}}}, "ground_state": {"method": "r²SCAN+rVV10", "program": "our DFT code", "energy_above_hull_meV_per_atom": 20, "magnetic_order": "none"}, "notes_on_the_results": {"notes": ["At Bi1, a coarser mesh of k-points changes the gradient by 5%.", "At Bi2, a coarser mesh of k-points changes the gradient by 18%.", "By Löwdin's projections, Bi1's p orbital along the axis of Vzz holds 1.21 electrons, and the two across it 1.19 each on average; Bi2's p orbital along the axis of Vzz holds 1.12 electrons, and the two across it 1.18 each on average. These counts move charge from anions to cations, so they compare only between sites with like neighbours, and to about 0.03 electron. In our tests an imbalance of under 0.2 electron followed the gradient poorly.", "The gradient at Pd1, Pd2 and Pd3 is what is left of large parts that cancel. In our repeats of gradients over 0.3 × 10²¹ V/m² that passed our other checks, our DFT code's and VASP's sizes differed by over a quarter at 3 of 36 sites of Pd and 12 of 55 of Pt.", "At Sr, Pd1, Pd2, Pd3 and Ag, a coarser mesh of k-points may change the gradient by up to a quarter, or by 0.04 × 10²¹ V/m² where it is small."]}, "run_times": {"this_property": ["Our DFT code, r²SCAN+rVV10 single point with electric field gradients, 2 runs (10 atoms, 800 eV cutoff): 65 s (768 k-points) and 72 s (1,620 k-points) on 16 vCPUs (AMD EPYC).", "Our DFT code, r²SCAN+rVV10 single point (10 atoms, 384 k-points): 62 s on 4 vCPUs (AMD EPYC).", "Together these used 41 vCPU-minutes."]}}